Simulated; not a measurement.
{"formula": "CrRh4IrGa2", "space_group": "P4/mmm", "property": "altermagnetism and spin splitting", "method": {"name": "r²SCAN", "program": "dft", "known_error": "Its classing of a given order agreed with a second analysis for all 137 antiferromagnets in our tests, so it is as sure as the calculated order and structure."}, "notes": ["These values belong to the calculated collinear order, which may well not be the real one, and another order would have others.", "The values leave out spin–orbit coupling.", "The remaining notes are on the crystal's structure and ground state.", "r²SCAN puts the magnetic metals Cr, Fe and Co too low in energy beside many of their compounds, so one that has been made can seem unstable, most of all where that element is among its competing phases.", "r²SCAN can give a metal moments that are too large, or that the real one lacks, and can choose the wrong order."], "caution": "The crystal's structure or ground state is in some doubt; see the notes after the results.", "structure": {"cell": {"a": 3.886, "c": 7.244}, "sites": [["Cr", "1a", 0, 0, 0], ["Rh", "4i", 0, 0.5, 0.2431], ["Ir", "1d", 0.5, 0.5, 0.5], ["Ga", "1b", 0, 0, 0.5], ["Ga", "1c", 0.5, 0.5, 0]], "relaxed_in": "r²SCAN", "starting_structure": "a calculated one from the Open Quantum Materials Database"}, "values": {"is_altermagnet": false, "largest_spin_moment_within_a_sphere_μB": 2.5}, "ground_state": {"method": "r²SCAN", "program": "dft", "energy_above_hull_meV_per_atom": 70, "magnetic_order": "antiferromagnetic", "kind_of_order_is_decided_in_this_method": false}, "notes_on_the_results": {"notes": ["In the calculated order, spins are parallel out to 5.50 Å, and opposed in all of the Cr–Cr pairs at 7.24 Å and in none at 7.77 Å. The real crystal's pattern can be another.", "It isn't an altermagnet, since a translation takes one spin's atoms to the other's, which makes the two spins' bands the same at every k-point. None of the orders that were searched is one.", "The remaining notes are on the crystal's structure and ground state.", "The magnetic order is undecided, since the lowest states are too close to rank with confidence."]}}